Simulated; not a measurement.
{"formula": "Gd2(CN2)NCl", "space_group": "Cmmm", "property": "band gap", "method": {"name": "HSE06, without phonons or spin–orbit coupling", "program": "dft", "known_error": "In our tests on 150 semiconductors to which it gave 1 to 4 eV, HSE06 missed the measured gap by 0.3 eV on average, and was up to about 1 eV too narrow in ionic ones."}, "notes": ["Whether the gap is direct is judged in the zone of the magnetic cell, which is twice as large as the crystal's primitive cell and folds its bands.", "HSE06 with spin–orbit coupling isn't set up here for magnets.", "The remaining notes are on the crystal's structure and ground state.", "r²SCAN can choose the wrong magnetic order, or give one to a crystal that really has none."], "caution": "The crystal's structure or ground state is in some doubt; see the notes after the results.", "structure": {"cell": {"a": 9.221, "b": 13.072, "c": 3.744}, "sites": [["Gd", "4g", 0.2136, 0, 0], ["Gd", "4j", 0, 0.366, 0.5], ["C", "4e", 0.25, 0.25, 0], ["N", "4h", 0.3442, 0, 0.5], ["N", "8p", 0.17, 0.3246, 0], ["Cl", "4j", 0, 0.1229, 0.5]], "relaxed_in": "r²SCAN", "starting_structure": "a calculated one, made by putting other elements into a structure from the Materials Project or the Crystallography Open Database and relaxing it with the learned potential PET-OMat"}, "values": {"band_gap_eV": 2.85, "gap_type": "direct", "least_direct_gap_eV": 2.85, "band_gap_with_spin_orbit_eV": null}, "ground_state": {"method": "r²SCAN", "program": "dft", "energy_above_hull_meV_per_atom": 0, "band_gap_eV": 2.16, "magnetic_order": "antiferromagnetic", "kind_of_order_is_decided_in_this_method": false}, "notes_on_the_results": {"notes": ["The remaining notes are on the crystal's structure and ground state.", "The magnetic order is undecided, since the lowest states are too close to rank with confidence."]}, "run_times": {"this_property": ["HSE06 single point with band energies (28 atoms, 3×3×3 k-mesh, bands at 6 k-points, spin-polarised): 3.2 min on 16 vCPUs (Intel Xeon)."]}}